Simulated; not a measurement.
{"formula": "BiGaSeO6", "space_group": "P-31c", "property": "refractive index and optical absorption", "method": {"name": "r²SCAN with spin–orbit coupling, by independent particles, with the shift that would give HSE06's gap without the coupling, and without excitons, local fields or phonons", "program": "dft", "known_error": "In our tests it missed 15 measured gaps of compounds of Tl, Pb or Bi by 0.4 eV on average, mostly too low, and eight refractive indices were 4% too high."}, "notes": ["Each transition is smeared by 0.1 eV, which limits how well an onset is placed.", "The remaining notes are on the crystal's structure and ground state.", "With spin–orbit coupling a gap in r²SCAN is usually too narrow, so it needn't be nearer the real one than the gap without."], "values": {"refractive_index_at_long_wavelengths": 2.2, "electronic_permittivity": 4.85, "refractive_index_at_589_nm": 2.31, "refractive_index_at_589_nm_by_polarisation": {"across c": 2.29, "along c": 2.35}, "birefringence_at_long_wavelengths": 0.048, "birefringence_at_589_nm": 0.06, "abbe_number": 13, "onset_of_direct_absorption_at_1_per_μm_eV": 3.07, "onset_above_band_gap_eV": 0.25, "onset_of_direct_absorption_at_10_per_μm_eV": 3.47, "direct_absorption_at_589_nm_per_μm": 0, "efficiency_of_an_ideal_solar_cell_0.5_μm_thick_by_direct_absorption_percent": 3.3}, "structure": {"cell": {"a": 5.015, "c": 9.937}, "sites": [["Bi", "2b", 0, 0, 0], ["Ga", "2c", "1/3", "2/3", 0.25], ["Se", "2d", "2/3", "1/3", 0.25], ["O", "12i", 0.0238, 0.3875, 0.6459]], "relaxed_in": "r²SCAN", "starting_structure": "a calculated one from the Alexandria database"}, "ground_state": {"method": "r²SCAN", "program": "dft", "energy_above_hull_meV_per_atom": 58, "magnetic_order": "none"}, "notes_on_the_results": {"notes": ["Every transition is moved up by 0.89 eV, which without the coupling would make the least direct gap 3.53 eV, as in HSE06. The coupling narrows r²SCAN's least direct gap by 0.47 eV, to 2.16 eV, which the shift makes 3.05 eV. It narrows r²SCAN's band gap by 0.29 eV, and the same change turns the 3.11 eV in HSE06 into 2.82 eV.", "Some polarisation reaches 1 per μm at 3.05 eV, and at 3.19 eV all of them do, a spread of 0.13 eV. By axis, it is first reached at 3.05 eV across c and 3.19 eV along c.", "Up to 10 eV, the mean ε₂, smoothed, has peaks of 3.3 at 3.8 eV, 4.6 at 5.3 eV and 4.0 at 7.2 eV.", "Sunlight (AM1.5G) offers 3.0 mA/cm² above the band gap of 2.82 eV, of which a film 500 nm thick on a mirror, with no reflection at its front, absorbs 1.4 by direct transitions. With only the radiative loss of a perfect absorber with that gap, a film's efficiency would be 3.3%.", "Without the coupling, by the same functional and shift, absorption would reach 1 per μm at 3.53 eV, which is 0.42 eV above its band gap of 3.11 eV; the index at 589 nm would be 2.22; the Abbe number would be 19.0; a film's efficiency would be 1.0%.", "The remaining notes are on the crystal's structure and ground state.", "Without spin–orbit coupling, a wide gap in r²SCAN of an oxide of Bi is typically within about 10% of the measured edge of absorption."]}, "run_times": {"this_property": ["r²SCAN single point (18 atoms, 48 k-points): 9 s on 4 vCPUs (AMD EPYC).", "HSE06 single point with band energies (18 atoms, 48 k-points, bands at 1 k-point): 25 s on 16 vCPUs (AMD EPYC).", "r²SCAN+SOC single point with band energies (18 atoms, 48 k-points, with a search for the band edges over many further k-points): 12 s on 16 vCPUs (AMD EPYC).", "r²SCAN+SOC single point with independent-particle optics (18 atoms, 75 k-points, 4,800-point k-mesh for the optics, 100 empty bands): 28 min on 32 vCPUs (AMD EPYC).", "r²SCAN single point with independent-particle optics (18 atoms, 75 k-points, 4,800-point k-mesh for the optics, 50 empty bands): 2.8 min on 16 vCPUs (AMD EPYC).", "r²SCAN single point with independent-particle optics (18 atoms, 108 k-points, 50 empty bands): 9.6 min on 4 vCPUs (AMD EPYC).", "Together these used 17 vCPU-hours."]}}